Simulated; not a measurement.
{"formula": "AcAsO3", "space_group": "P2_1/m", "property": "spin–orbit splittings at the band edges", "method": {"name": "r²SCAN with spin–orbit coupling", "program": "dft", "known_error": "In our tests on 11 semiconductors with no atom heavier than tellurium, r²SCAN's split-off energies were typically 5% under the measured ones (in Carrier and Wei, arXiv:cond-mat/0403409), while its gaps are usually too narrow, and its spin splittings have had only one test against measurement (Sakano et al., arXiv:1205.3005)."}, "notes": ["The bands, and so the gap, were made self-consistent with spin–orbit coupling, with no atom moved.", "The crystal has an inversion, which with time reversal keeps every level twofold, so no band's spins are split.", "Coordinates of k are in the reciprocal axes of the conventional cell.", "The remaining notes are on the crystal's structure and ground state.", "The gap in r²SCAN is typically 20 to 30% too narrow, by our tests."], "values": {"r²SCAN_gap_without_the_coupling_eV": 3.49, "r²SCAN_gap_with_the_coupling_eV": 3.49, "valence_top_at": "near k = (0.5, 0.23, −0.5)", "conduction_bottom_at": "near k = (0.5, 0.23, −0.5)", "valence_spin_splitting_meV": 0, "valence_spin_splitting_coefficient_α_eV_Å": 0, "conduction_spin_splitting_meV": 0, "conduction_spin_splitting_coefficient_α_eV_Å": 0}, "structure": {"cell": {"a": 4.56, "b": 5.417, "c": 6.462, "beta": 106.22}, "sites": [["Ac", "2e", 0.1617, 0.25, 0.2929], ["As", "2e", 0.425, 0.25, 0.8484], ["O", "2e", 0.8212, 0.25, 0.8759], ["O", "4f", 0.3111, 0.0061, 0.6608]], "relaxed_in": "r²SCAN", "starting_structure": "a guess, made by putting other elements into another crystal's structure, and relaxing or resizing it with learned potentials"}, "ground_state": {"method": "r²SCAN", "program": "dft", "energy_above_hull_meV_per_atom": 0, "magnetic_order": "none"}, "notes_on_the_results": {"notes": ["Without the coupling, neither edge is a threefold level that lies clear of the other bands, so no split-off energy is given."]}, "run_times": {"this_property": ["r²SCAN+SOC single point with band energies (10 atoms, 60 k-points, with a search for the band edges over many further k-points): 92 s on 16 vCPUs (AMD EPYC)."]}}